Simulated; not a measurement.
{"formula": "ErPtAl", "space_group": "Pnma", "property": "surface energy and work function", "of": {"face": "(0 0 1)", "termination": "Er, with Pt at 0.48 Å beneath it as cut"}, "method": {"name": "r²SCAN on a slab", "program": "our DFT code", "known_error": "In our r²SCAN tests, work functions were 0.2 eV too low on average and up to 0.7 (37 faces of 16 crystals), and five elements' mean surface energies within 21% of measurement; compounds' are untested."}, "notes": ["The surface stress is rough: in our test on one face of a metal, it went from 0.8 to 1.9 N/m with the mesh and the thickness.", "The cut breaks 20.1 Er–Al (3.04 to 3.17 Å), 13.4 Er–Pt (3.01 Å), 6.7 Er–Er (3.56 Å) and 6.7 Pt–Al (2.60 Å) bonds per nm², for the two new faces together.", "The slab is bare and stoichiometric. A learned potential (PET-OMat) chose its cut and starting positions, from which r²SCAN relaxed it. A reconstruction may have been missed, and no other thickness was tried.", "The values leave out spin–orbit coupling.", "The remaining notes are on the crystal's structure and ground state.", "Er is calculated as trivalent, with its 4f electrons held in the core, so their moment and levels are left out. Its PAW file is pslibrary's, regenerated with an added f projector that was set by agreement with VASP.", "The ground state's values with spin–orbit coupling are our DFT code's without it, plus the changes that VASP finds in r²SCAN, since our DFT code can't add it with our PAW files that hold 4f electrons in the core."], "caution": "The crystal's structure or ground state is in some doubt; see the notes after the results.", "structure": {"cell": {"a": 6.803, "b": 4.381, "c": 7.688}, "sites": [["Er", "4c", 0.0292, 0.25, 0.1808], ["Pt", "4c", 0.27, 0.25, 0.8821], ["Al", "4c", 0.1435, 0.25, 0.5629]], "relaxed_in": "r²SCAN", "starting_structure": "a calculated one from the Materials Project", "slab": {"atoms": 24, "thickness_A": 15.4, "surface_cell": {"a": 4.38, "b": 6.8, "gamma": 90.0}}}, "values": {"surface_energy_J_per_m2": 1.64, "work_function_eV": 3.34, "tensile_surface_stress_averaged_over_directions_N_per_m": 1.9, "outer_atoms_move_out_from_slab_middle_A": {"Er": -0.08}}, "ground_state": {"method": "r²SCAN", "program": "our DFT code", "energy_above_hull_meV_per_atom": 0, "magnetic_order_without_4f_moments": "none"}, "notes_on_the_results": {"notes": ["The remaining notes are on the crystal's structure and ground state.", "Learned potentials relaxed some other structures of this formula and put them higher, and DFT didn't calculate them, so one may still be lower."]}, "run_times": {"this_property": ["The learned potential PET-OMat, first guess at the structure, which DFT may not use (12 atoms): 9 s on 4 vCPUs (AMD EPYC).", "The learned potential PET-OMat, screening and relaxations of candidate slabs, 3 runs (at most 112 atoms): from 47 s (1 face) to 4.1 min (13 faces) on 16 vCPUs (AMD EPYC), summing to 6.2 min.", "Our DFT code, r²SCAN relaxation in a fixed cell, 3 runs (cell with vacuum): from 24 s (24 atoms, 45 k-points, 4 steps) to 54 s (36 atoms, 36 k-points, 5 steps) on 16 vCPUs (AMD EPYC), summing to 2.0 min.", "Our DFT code, r²SCAN single point, 6 runs: from 17 s (12 atoms, 936 k-points) to 79 s (36 atoms, 78 k-points, cell with vacuum) on 16 vCPUs (AMD EPYC), summing to 3.4 min.", "Together these used 3.1 vCPU-hours.", "These runs were for 3 cuts of its faces together."]}}